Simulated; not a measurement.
{"formula": "Ag3BiO3", "space_group": "I4_1", "property": "point defect", "of": {"defect": "F on O's site", "site": ["O", "8b", 0.0443, 0.2822, 0.6525]}, "method": {"name": "r²SCAN supercell at one k-point, searched from several starting structures in PBEsol, corrected for its size, and set against HSE06's band edges", "program": "VASP 6.6.1, with our DFT code for the band edges and the permittivity, and pydefect 0.10.1 for the correction"}, "notes": ["The remaining notes are on the crystal's structure and ground state.", "r²SCAN puts Cu's and Ag's filled d levels too high, so such a compound's gap is typically 0.8 to 1.5 eV too narrow, and can close."], "caution": "Some of these results are doubtful; see the notes after them.", "structure": {"cell": {"a": 14.276, "c": 8.783}, "sites": [["Ag", "8b", 0.0001, 0.2295, 0], ["Ag", "8b", 0.0263, 0.5886, 0.1168], ["Ag", "8b", 0.054, 0.4095, 0.7849], ["Ag", "8b", 0.0595, 0.9169, 0.2253], ["Ag", "8b", 0.1449, 0.1965, 0.7666], ["Ag", "8b", 0.1492, 0.7158, 0.2464], ["Bi", "8b", 0.0986, 0.7783, 0.6299], ["Bi", "8b", 0.0994, 0.2716, 0.3777], ["O", "8b", 0.0376, 0.9075, 0.6637], ["O", "8b", 0.0354, 0.3994, 0.3377], ["O", "8b", 0.0443, 0.2822, 0.6525], ["O", "8b", 0.0429, 0.7945, 0.3617], ["O", "8b", 0.1254, 0.245, 0.1317], ["O", "8b", 0.1277, 0.7558, 0.8762]], "relaxed_in": "r²SCAN", "starting_structure": "a measured one from the Crystallography Open Database"}, "values": {"host_band_gap_eV": 2.62, "stable_charges": [1, -1], "further_charges_may_be_stable": true, "transition_levels": [{"charges": "+1/-1", "above_valence_band_eV": 1.91, "below_conduction_band_eV": 0.71}], "formation_energy_with_fermi_level_at_valence_band_top_eV": {"+1": -0.15, "-1": 3.67, "-2": 6.36, "-3": 9.03}, "formation_energy_with_fermi_level_in_mid_gap_eV": 1.16, "growth_for_these_energies": {"chemical_potentials_from_elements_at_0_K_eV": {"F": -2.88, "O": -0.5}, "in_equilibrium_with": ["solid Bi₂O₃ from the Materials Project", "solid Ag₅BiO₄ from the Materials Project", "solid Ag₃O from the Materials Project", "solid BiOF from the Materials Project"]}}, "ground_state": {"method": "r²SCAN", "program": "our DFT code", "energy_above_hull_meV_per_atom": 3, "magnetic_order": "none"}, "notes_on_the_results": {"notes": ["Charges from +1 to −3 were calculated, in a supercell of 112 atoms whose images lie 11.0 Å apart. There, at one mean-value k-point, away from Γ, VASP relaxed 22 defect structures with PBEsol, and then, with r²SCAN, the best at each charge that the defect held. A relaxation stops, often at its first step in the second functional, once it is predicted to gain under 4 meV more in the first or 8 meV in the second, and that gain is counted. One that runs out of steps may have up to 50 meV left. The size correction (after Kumagai and Oba) uses a static permittivity of 15.0 to 17.0 by axis. Of three sites it is on the one that is lowest at a charge of +1, by 0.00 and 0.05 eV in PBEsol. Its other charges were started only there, and on another site its levels may differ. Of the six sites that O has, only three were calculated.", "Aligned by the mean electrostatic potential, HSE06's valence-band top lies 0.59 eV below r²SCAN's, and its conduction-band bottom 0.18 eV above r²SCAN's, whose gap is 1.85 eV with the supercell's settings. These values leave out spin–orbit coupling, which narrows the ground state's gap by 0.08 eV. Unless it is said below, a deep level stays put while those edges move, so its depth changes by that edge's shift.", "The level (+1/−1) is where those two charges cross, but the charge 0 may be stable between them, since the search for a trapped electron found only one that has at most a quarter of its orbital on any one atom, and whose depth this method can't give. Such a carrier can still be a small polaron that one atom shares with its neighbours. By r²SCAN or r²SCAN+rVV10, with the self-interaction taken out, most that we examined had over two thirds of their orbital on seven atoms. The charge of −1 may not be stable at all, since the state at a charge of 0 may lie lower.", "At a charge of +1, it has 2 Ag at 2.21 to 2.63 Å and 2 Bi at 2.47 to 2.58 Å, where O had 2 Ag at 2.14 to 2.16 Å and 2 Bi at 2.22 to 2.54 Å, and one Ag atom has moved 0.8 Å off its site. At a charge of −1, it has 3 Ag at 2.27 to 2.75 Å, 2 Bi at 2.47 to 2.57 Å and 2 O at 2.61 to 2.76 Å, where O had 2 Ag at 2.14 to 2.16 Å and 2 Bi at 2.22 to 2.54 Å (of which 1 Ag is now 3.51 Å away and 1 Bi is now 3.96 Å away), and lies 1.9 Å off the site, and one Ag atom has moved 1.1 Å off its site.", "By these energies the crystal can't form from O₂ at 1000 K and 1 bar (−1.10 eV for O), so, of the growths that its competing phases allow, the one that needs the least of that gas is taken, whether or not it is the best. These energies put the crystal 3 meV per atom above its competing phases of other formulas, which is within the functional's error, so it is taken as level with them, which narrows the chemical potentials' range or fixes them.", "These further numbers aren't settled. A state at a charge of 0 isn't counted, since a carrier might trap itself more deeply. If it is counted, then by r²SCAN's own states, at +1, 0, −1, −2 and −3, the metastable (+1/0) lies 0.38 eV below the conduction-band bottom. At a charge of 0 the search for a trapped electron found one that is bound by 0.64 eV, but only 18% of it lies on its leading atom. The distortion that traps the electron costs 0.75 eV, so that its light would peak at 1.23 eV.", "With the Fermi level less than 0.15 eV above the valence-band top its energy is below zero, so it would form until it had pushed the Fermi level back.", "At a charge of −2 and −3, where it isn't stable, the last carriers may be the band's own, which only so small a cell holds near the defect. Only the nearest neighbours are listed, so longer bonds may be left out. In such a compound of Bi, HSE06's gap may be too wide as well as too narrow, and the levels' depths err with it. The edges' error also passes into the formation energies of charged states, and of those with a shallow or localised carrier."], "on_the_method": {"known_error": "Twenty donors' levels were 0.15 eV from measured ones on average, but the seven deeper than 0.1 eV were 0.4 off and the worst 1.4; formation energies were 0.5 eV off for Schottky and Frenkel pairs, nearly all in halides, and a like calculation of neutral oxygen vacancies was 0.8 eV off."}}, "run_times": {"this_property": ["Our DFT code, HSE06 single point with band energies (56 atoms, 2×2×2 k-mesh, bands at 2 k-points): 8.8 min on 32 vCPUs (Intel Xeon).", "Our DFT code, r²SCAN single point with band energies (56 atoms, 24 k-points, bands at 4 k-points): 39 s on 16 vCPUs (Intel Xeon).", "Our DFT code, r²SCAN DFPT Γ-point phonons, permittivity and Born charges with their ground state (56 atoms, 3×3×3 k-mesh, further k-points of its own for the field's response): 21 min on 16 vCPUs (Intel Xeon).", "pydefect, finite-size charge corrections, 30 runs: 2 to 5 s each on 4 vCPUs (AMD EPYC), summing to 71 s.", "Its runs, timed or not, include those on the perfect crystal, and any on an element, but not those behind its hull of competing phases."]}}